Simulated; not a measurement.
{"formula": "V2AlC", "space_group": "P6_3/mmc", "property": "sound speeds, the Debye temperature, and rough estimates of the thermal conductivity", "method": {"name": "Christoffel's equation for sound, starting from the crystal as relaxed in SCAN", "program": "VASP 6.6.1", "run_in": "SCAN", "by_quantity": ["Debye temperature, longitudinal speed of sound, transverse speed of sound: SCAN, from the elastic constants"], "in_general": "The elastic constants, from strained cells in the ground state's own method, give the speeds and the Debye temperature. Cahill's model gives the conductivity of a glass, and Slack's formula a rough one for the crystal, with no scattering calculated and the anharmonicity guessed from Poisson's ratio. In our test on 51 measured crystals, with r²SCAN's elastic constants, Slack's was typically off by a factor of 2.6, either way. The ground state's own program gives the stresses. Our own scripts fit the elastic constants to them, and apply the published formulas."}, "values": {"longitudinal_sound_speed_of_a_polycrystal_in_km/s": 8.64, "shear_sound_speed_of_a_polycrystal_in_km/s": 5.25, "Debye_mean_of_the_sound_speeds_in_km/s": 5.79, "highest_sound_speed_in_any_direction_in_km/s": 8.84, "lowest_sound_speed_in_any_direction_in_km/s": 4.85, "acoustic_impedance_of_a_polycrystal_in_MRayl": 43.0, "Debye_temperature_from_the_elastic_constants_in_K": 758, "least_lattice_thermal_conductivity_at_300_K_by_Cahill's_model_in_W/(m_K)": 1.48, "lattice_thermal_conductivity_at_300_K_by_Slack's_formula_in_W/(m_K)": null}, "structure": {"cell": {"a": 2.882, "c": 13.05}, "sites": [["V", "4f", "1/3", "2/3", 0.5858], ["Al", "2c", "1/3", "2/3", 0.25], ["C", "2a", 0, 0, 0]], "relaxed_in": "SCAN", "starting_structure": "a calculated one from the Materials Project"}, "notes_on_the_results": {"notes": ["Sound, from the elastic constants by VASP's SCAN: in a polycrystal 8.64 km/s lengthwise and 5.25 in shear, from a bulk modulus of 189 GPa, a shear modulus of 137 GPa and a density of 4.98 g/cm³. Its acoustic impedance is 43.0 MRayl.", "The three waves' speeds in km/s are 8.47, 5.63 and 5.14 along a; 8.26, 5.63 and 5.63 along c. Over all directions they range from 4.85 to 8.84.", "Debye temperature: 758 K, from a mean speed of 5.79 km/s, which is over the single crystal's directions and weights the slowest waves most.", "Cahill's model gives 1.48 W/(m K) at 300 K for the conductivity that its lattice would have as a glass, which is roughly the least that it could have.", "In SCAN it is a metal, whose electrons carry and scatter heat, so Slack's estimate is left out."]}, "run_times": {"this_calculation": ["The learned potential PET-OMat, finite-difference Hessian to precondition DFT's relaxation, 4 runs (8 atoms): 9 to 10 s each on 4 vCPUs (AMD EPYC), summing to 39 s.", "VASP, SCAN relaxation in a fixed cell for the elastic constants, 2 runs (8 atoms, 3,174 k-points): 12 min (2 steps) and 18 min (3 steps) on 16 vCPUs (AMD EPYC).", "VASP, SCAN relaxation in a fixed cell for the elastic constants, 2 runs (8 atoms, 3,174 k-points, 3 steps): 60 min to 1.7 h each on 32 vCPUs (AMD EPYC).", "Together these used 95 vCPU-hours."]}}